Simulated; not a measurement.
{"formula": "ZnSiP", "space_group": "Cm", "property": "phonon spectrum", "method": {"name": "harmonic phonons by finite displacements in r²SCAN+rVV10", "program": "The DFT code for the forces and phonopy 4.13 for the dynamical matrices, with our own scripts for the force constants, their interpolation and the sums", "known_error": "In our tests on crystals that r²SCAN makes metals without moments, the entropy at 298 K was typically 2% from the measured one and at worst 13% too low (13 crystals), the highest optical frequency at Γ, without any longitudinal shift, typically 4% and at worst 14% (14), and the zone's boundary wasn't tested. Those tests had phonopy's usual interpolation, and not this one, which hasn't been tested against measurement. It's least sure for the softest sound waves, which it can make too stiff or too soft, and so for the displacements, above all in layers, chains or molecules."}, "notes": ["The force constants are from frozen waves at 6 distinct wavevectors, on a superlattice that is at least 7 Å across. The softest waves were calculated again with more k-points.", "The electrons are smeared by 0.15 eV, which weakens any anomaly that comes from the Fermi surface.", "The sums over the modes are given whether or not the crystal survives to each temperature, and leave out anharmonicity, thermal expansion and the electrons' part.", "The k-points can move a metal's low modes far: in our tests a denser mesh raised one by half in one metal, and made a large imaginary one real in another.", "An instability that the Fermi surface causes between the calculated wavevectors could be missed, as could a weak one to a uniform strain.", "The Debye temperature is that of a Debye spectrum with the same mean frequency, and can lie far from the usual one, which rests on the sound waves.", "Wavevectors q are in the reciprocal axes of the conventional cell."], "caution": "Some of these results are doubtful; see the notes after them.", "structure": {"cell": {"a": 6.799, "b": 3.974, "c": 8.455, "beta": 98.24}, "sites": [["Zn", "2a", 0, 0, 0], ["Zn", "2a", 0.4531, 0, 0.7326], ["Si", "2a", 0.0398, 0, 0.4138], ["Si", "2a", 0.6897, 0, 0.322], ["P", "2a", 0.1095, 0, 0.6837], ["P", "2a", 0.6739, 0, 0.0504]], "relaxed_in": "r²SCAN+rVV10", "starting_structure": "a calculated one from the Alexandria database"}, "values": {"has_imaginary_modes": null, "highest_frequency_cm-1": 491, "optical_frequencies_at_gamma_cm-1": [33, 61, 67, 81, 90, 150, 290, 329, 340, 351, 357, 418, 474, 479, 491], "frequencies_at_zone_boundary_cm-1": {"q = (0, 0, 1/2)": [7, 28, 44, 49, 69, 71, 81, 106, 174, 262, 331, 337, 349, 360, 445, 469, 474, 487], "q = (1, 0, 1/2)": [42, 62, 72, 93, 136, 148, 152, 224, 228, 322, 346, 351, 353, 372, 386, 432, 443, 456], "q = (1, 0, 0)": [56, 64, 65, 87, 116, 129, 169, 211, 244, 335, 344, 349, 353, 373, 384, 430, 437, 464], "q = (1/2, 1/2, 0)": [63, 74, 76, 81, 140, 150, 169, 222, 237, 329, 344, 355, 359, 367, 373, 431, 445, 460], "q = (1/2, 1/2, 1/2)": [68, 76, 76, 83, 130, 141, 157, 222, 238, 341, 349, 356, 362, 370, 379, 429, 442, 459]}, "dispersion_cm-1": {"(ζ, 0, 0)": {"ζ = 0": [0, 0, 0, 33, 61, 67, 81, 90, 150, 290, 329, 340, 351, 357, 418, 474, 479, 491], "ζ = 1/4*": [27, 34, 42, 72, 74, 82, 96, 125, 157, 284, 332, 342, 352, 360, 415, 469, 476, 486], "ζ = 1/2*": [51, 53, 57, 87, 94, 100, 146, 180, 198, 272, 338, 346, 354, 364, 408, 455, 461, 476], "ζ = 3/4*": [56, 64, 65, 88, 102, 121, 173, 203, 235, 298, 342, 351, 355, 369, 397, 441, 442, 468], "ζ = 1": [56, 64, 65, 87, 116, 129, 169, 211, 244, 335, 344, 349, 353, 373, 384, 430, 437, 464]}, "(0, ζ, 0)": {"ζ = 0": [0, 0, 0, 33, 61, 67, 81, 90, 150, 290, 329, 340, 351, 357, 418, 474, 479, 491], "ζ = 1/4*": [54, 63, 78, 82, 98, 112, 127, 172, 175, 272, 337, 344, 357, 363, 410, 462, 465, 478], "ζ = 1/2*": [69, 82, 99, 106, 135, 168, 190, 219, 227, 296, 340, 343, 363, 372, 383, 437, 442, 458], "ζ = 3/4*": [64, 86, 106, 113, 132, 159, 209, 217, 234, 322, 329, 341, 352, 375, 382, 432, 438, 455], "ζ = 1": [56, 64, 65, 87, 116, 129, 169, 211, 244, 335, 344, 349, 353, 373, 384, 430, 437, 464]}, "(0, 0, ζ)": {"ζ = 0": [0, 0, 0, 33, 61, 67, 81, 90, 150, 290, 329, 340, 351, 357, 418, 474, 479, 491], "ζ = 1/8*": [9, 12, 28, 33, 62, 65, 83, 91, 154, 286, 329, 340, 350, 358, 422, 474, 479, 490], "ζ = 1/4*": [15, 18, 36, 48, 62, 65, 84, 95, 162, 276, 330, 339, 350, 359, 431, 472, 478, 489], "ζ = 3/8*": [11, 25, 42, 50, 67, 68, 82, 103, 170, 266, 330, 338, 349, 359, 440, 470, 476, 487], "ζ = 1/2": [7, 28, 44, 49, 69, 71, 81, 106, 174, 262, 331, 337, 349, 360, 445, 469, 474, 487]}}, "density_of_states": {"bin_width_cm-1": 25, "percent_of_modes": [0, 1, 10, 12, 5, 5, 6, 2, 5, 3, 2, 1, 2, 11, 12, 3, 2, 7, 8, 1]}, "mean_frequency_cm-1": 255, "mean_frequency_by_element_cm-1": {"Zn": 142, "Si": 322, "P": 300}, "debye_temperature_of_the_mean_frequency_K": 488, "widest_gap_cm-1": 0, "zero_point_energy_meV_per_atom": 47.3, "vibrational_free_energy_meV_per_atom": {"50 K": 47, "100 K": 44, "200 K": 29, "298 K": 6, "600 K": -106, "1000 K": -312}, "vibrational_entropy_J_per_K_mol_atoms": {"50 K": 3.0, "100 K": 8.7, "200 K": 19.0, "298 K": 27.0, "600 K": 43.0, "1000 K": 55.5}, "isochoric_heat_capacity_J_per_K_mol_atoms": {"50 K": 5.6, "100 K": 11.2, "200 K": 18.4, "298 K": 21.4, "600 K": 24.0, "1000 K": 24.6}, "isochoric_specific_heat_at_298_K_J_per_g_K": 0.517, "mean_on_site_force_constant_N_per_m": {"Zn": 113, "Si": 203, "P": 188}, "rms_displacement_along_one_axis_at_298_K_Å": null, "rms_displacement_along_one_axis_at_0_K_Å": null, "rms_displacement_by_axis_at_298_K_Å": null}, "ground_state": {"method": "r²SCAN+rVV10", "program": "dft", "energy_above_hull_meV_per_atom": 96, "magnetic_order": "none"}, "notes_on_the_results": {"notes": ["For the interpolation, each force constant is shared among its pair's periodic images, with weights that fall as the seventh power of their distance, and the shares are then adjusted to meet Born and Huang's conditions of rotational invariance and zero stress. That leaves the modes at the superlattice's own wavevectors as they were calculated.", "The mode of 7 cm⁻¹ at q = (0, 0, 1/2) is within the calculation's noise of zero, and so might be imaginary.", "The zone's boundary is listed only where a wave doubles the cell. The softest mode there has 64% of its kinetic energy on Zn and 36% on P, and moves the atoms mostly along b.", "The spectrum has no gap wider than 6 cm⁻¹.", "A mode at Γ or on the zone's boundary is too soft, beside the calculation's noise, to be sure of its frequency or that it's real, so the displacements are unsettled and may be far off, and the sums at 50 to 200 K are less sure than the rest.", "It's calculated as a metal, without LO–TO splitting, so if the real crystal has a gap, the top of each band of modes may be too low.", "The dispersion's lines are in the reciprocal axes of the conventional cell, and run from Γ up to the wave that doubles the primitive cell. A point with * is interpolated, which is least sure for the lowest branches, and can make a real mode imaginary, or an imaginary one real. On a superlattice under 10 Å across, a low mode with * can be off by half or more, as one was in our test of HfVGe."]}, "run_times": {"this_property": ["r²SCAN+rVV10 single point, 110 runs: from 9 s (12 atoms, 420 k-points) to 84 s (12 atoms, 924 k-points) on 16 vCPUs, summing to 54 min.", "phonopy, phonon spectrum and thermal properties from given force constants (6 atoms): 1 s on 4 vCPUs (AMD EPYC).", "phonopy, phonon spectrum and thermal properties from given force constants (6 atoms): 1 s on 1 vCPU (Intel Xeon).", "phonopy, phonon density of states from given force constants (6 atoms): 1 s on 1 vCPU (Intel Xeon).", "phonopy, phonon dispersion from given force constants (6 atoms): 1 s on 1 vCPU (Intel Xeon).", "Together these used 14 vCPU-hours."]}}